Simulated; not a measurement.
{"formula": "CaHAsO4·2H2O", "space_group": "Cc", "property": "one free layer's structure and bands, and the energy to peel it off the crystal", "method": {"name": "r²SCAN+rVV10, with HSE06 for the gap that is marked so", "program": "dft", "known_error": "In our tests its exfoliation energies lay within the wide scatter of measurements for three crystals and 35% under the one measurement for a fourth, the gaps of 11 monolayers were on average a fifth narrower than tunnelling spectra give on a substrate (which itself narrows them), and the ionisation energies of three dichalcogenides were within 0.15 eV of the usual values on a substrate, so that with the narrow gaps their affinities came out 0.4 to 0.6 eV too large, while wide-gap BN's ionisation energy was 1.5 eV too small. Those tests were all without HSE06."}, "notes": ["Energies are for each Å² that the layer has in the crystal.", "The layers touch through hydrogen atoms and may be held by hydrogen bonds, which hold none of the crystals in our tests.", "Here k is in the reciprocal vectors of the layer's cell.", "The layer's values leave out spin–orbit coupling.", "The shortest contact between the crystal's layers is H–O.", "The layer was relaxed with about 14 Å of vacuum between its images, keeping its symmetry, and wasn't tested for distortions or unstable vibrations. Its cell is converged to about 0.3% by its stress, with any steps made between relaxations in fixed cells.", "The space group and the ground state are the bulk crystal's, as are the sizes of the errors in the later notes, though their warnings about the method hold for the layer too.", "The remaining notes are on the crystal's structure and ground state.", "The gap in r²SCAN+rVV10 is typically 20 to 30% too narrow, by our tests."], "caution": "Some of these results are doubtful; see the notes after them.", "structure": {"free_layer": {"layer_group_in_its_standard_setting": "p11a", "cell": {"a": 5.822, "b": 5.957, "gamma": 113.6}, "columns": ["element", "x", "y", "height_Å"], "atoms": [["Ca", 0.9749, 0.4912, -1.185], ["Ca", 0.9749, 0.9912, 1.185], ["H", 0.8649, 0.679, -3.649], ["H", 0.2028, 0.3449, -3.299], ["H", 0.9833, 0.0996, -3.001], ["H", 0.6818, 0.7314, -2.667], ["H", 0.3861, 0.303, -1.284], ["H", 0.3861, 0.803, 1.284], ["H", 0.6818, 0.2314, 2.667], ["H", 0.9833, 0.5996, 3.001], ["H", 0.2028, 0.8449, 3.299], ["H", 0.8649, 0.179, 3.649], ["As", 0.4732, 0.9689, -1.23], ["As", 0.4732, 0.4689, 1.23], ["O", 0.0243, 0.2737, -3.142], ["O", 0.8588, 0.747, -2.782], ["O", 0.4077, 0.7476, -2.364], ["O", 0.4733, 0.2389, -1.947], ["O", 0.7599, 0.0685, -0.566], ["O", 0.2454, 0.87, -0.062], ["O", 0.2454, 0.37, 0.062], ["O", 0.7599, 0.5685, 0.566], ["O", 0.4733, 0.7389, 1.947], ["O", 0.4077, 0.2476, 2.364], ["O", 0.8588, 0.247, 2.782], ["O", 0.0243, 0.7737, 3.142]], "relaxed_in": "r²SCAN+rVV10"}, "bulk_crystal": {"cell": {"a": 6.506, "b": 15.32, "c": 5.922, "beta": 121.09}, "sites": [["Ca", "4a", 0, 0.1714, 0], ["H", "4a", 0.0929, 0.4337, 0.1073], ["H", "4a", 0.2487, 0.0095, 0.3468], ["H", "4a", 0.2353, 0.085, 0.5176], ["H", "4a", 0.2625, 0.4899, 0.7695], ["H", "4a", 0.2982, 0.3344, 0.9051], ["As", "4a", 0.4806, 0.1753, 0.9844], ["O", "4a", 0.0878, 0.2792, 0.3113], ["O", "4a", 0.2363, 0.374, 0.7485], ["O", "4a", 0.2505, 0.0737, 0.3628], ["O", "4a", 0.2514, 0.4466, 0.2585], ["O", "4a", 0.2633, 0.1012, 0.8289], ["O", "4a", 0.374, 0.2494, 0.109]], "relaxed_in": "r²SCAN+rVV10", "starting_structure": "a measured one from the Crystallography Open Database"}}, "values": {"exfoliation_energy_meV_per_Å2": 40.2, "exfoliation_energy_meV_per_atom": 51, "exfoliation_energy_without_relaxing_the_layer_meV_per_Å2": 62.1, "layer_band_gap_eV": 5.07, "layer_gap_is_direct": null, "layer_least_direct_gap_eV": 5.09, "layer_least_direct_gap_at": "Γ", "layer_band_gap_hse06_eV": 6.18, "layer_ionisation_energy_eV": 6.78, "layer_electron_affinity_eV": 1.71, "layer_magnetic_order": "none", "layer_thickness_between_outermost_nuclei_Å": 7.3, "layer_strain_when_freed_percent": {"least": -3.1, "greatest": -0.6}, "layer_spacing_in_the_crystal_Å": 7.66, "shortest_contact_between_layers_Å": 1.7}, "ground_state": {"method": "r²SCAN+rVV10", "program": "dft", "energy_above_hull_meV_per_atom": 1, "magnetic_order": "none"}, "notes_on_the_results": {"notes": ["The layer changes its shape when it's freed, with atoms moving by up to 1.3 Å.", "The layer's gap comes out indirect, with its valence top at a point near k = (0.12, 0.08) and its conduction bottom at Γ, but by under 0.1 eV, too little for the method to settle.", "In HSE06, by the DFT code, at the same positions and without spin–orbit coupling, the layer's gap is 6.18 eV, direct or nearly so. The crystal's gap in HSE06 is 6.33 eV.", "The remaining notes are on the crystal's structure and ground state.", "Learned potentials relaxed some other structures of this formula and put them higher, and DFT didn't calculate them, so one may still be lower."]}, "run_times": {"this_property": ["r²SCAN+rVV10 single point, 8 runs (26 atoms, 4×4×4 k-mesh): 7 to 12 s each on 16 vCPUs (AMD EPYC), summing to 75 s.", "r²SCAN+rVV10 single point, 2 runs (26 atoms, 16 k-points, cell with vacuum): 24 to 26 s each on 4 vCPUs (AMD EPYC).", "r²SCAN+rVV10 relaxation in a fixed cell, 8 runs (26 atoms): from 14 s (16 k-points, cell with vacuum, 5 steps) to 37 s (4×4×4 k-mesh, 8 steps) on 16 vCPUs (AMD EPYC), summing to 3.4 min.", "r²SCAN+rVV10 single point with band energies, 2 runs (26 atoms, 16 k-points, cell with vacuum): 19 s (bands at 23 k-points) and 39 s (bands at 67 k-points) on 16 vCPUs (AMD EPYC).", "HSE06 single point with band energies (26 atoms, 12 k-points, bands at 1 k-point, cell with vacuum): 26 s on 32 vCPUs (AMD EPYC).", "HSE06 single point with band energies (26 atoms, 24 k-points, bands at 1 k-point): 29 s on 16 vCPUs (AMD EPYC).", "Together these used 1.9 vCPU-hours."]}}